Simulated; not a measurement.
{"defect": "a vacancy of O", "place": "1.5 Å into the amorphous Al₂O₃ from interface 1, monolayer MoS₂ under amorphous Al₂O₃", "stack": "amorphous Al₂O₃ on monolayer MoS₂", "series": ["the O vacancy in a stack of amorphous Al₂O₃ on monolayer MoS₂, by its depth at interface 1, monolayer MoS₂ under amorphous Al₂O₃"], "model": "The clean cell has 210 atoms and is 12.7 × 11.0 Å in the plane. It repeats 6 Å of monolayer MoS₂ and 13 Å of amorphous Al₂O₃, with no vacuum. The periodic stack alternates unstrained monolayer MoS₂ with amorphous Al₂O₃, whose outermost O atoms are 11 Å apart, across van der Waals gaps. The oxide's faces have 2.9 hydroxyl groups per nm². The oxide was melted and quenched alone, between flat walls, on the learned potential NEP89, and then annealed on the learned potential PET-MAD, while a restraint kept the film from polarising along the normal. This one was chosen from 8 that r²SCAN+rVV10 relaxed, by their energies, gaps, built-in fields and odd coordinations. r²SCAN+rVV10 aged it by keeping whichever of 168 local disturbances lowered it, and relaxed its atoms and its period. It is one model of many possible local structures. The disorder of so small a cell leaves a built-in field of about 0.4 V/nm in the film, in HSE06, which shifts its levels with depth.", "method": "Plane-wave PAW DFT in our DFT code, with waves that fade out about a cutoff of 510 eV and end at 561, the one k-point (¼, ¼, ¼) and 0.01 eV of Gaussian smearing. The meta-GGA r²SCAN and the screened hybrid HSE06 each relaxed all the atoms, at a fixed lattice. In this stack r²SCAN has rVV10 and HSE06 has D3(BJ), and the others have no dispersion. In the model that corrects for periodic images, the sheet has its bulk crystal's permittivities over one layer's spacing, and a further 0.6 Å of vacuum, with smoothed edges, parts it from the insulator on each side. That width was fitted to the far atoms' potentials in 58 charged states of such stacks with glasses, and in five with h-BN. The learned potential PET-MAD, which knows no charge, relaxed 54 starts near this site and proposed 22 forms. Rough neutral single points, and then the relaxed states' orbitals, suggested which charges could be stable with the Fermi level between about -0.6 and 3.7 eV on HSE06's scale below. No charge past ±4 was tried, nor past ±2 in a cell that differs from the clean one only by an O atom or an added H. r²SCAN relaxed the likeliest forms, and some that were built by rule, with the charge +2, +1 or 0. In each charge that it held, it also relaxed any new form among the lowest two that another learned potential found from those forms and 32 or more distortions. That search had two rounds, whose starts and forms are counted together, repeats included. The second had more and other distortions, and handed up to twice as many forms to r²SCAN. HSE06 relaxed the lowest of them and further starts, with the charge +2, +1 or 0. Each charge's lowest state was then solved again, in every functional, with a free spin and a search for lower electronic states. A charge counts only if it stays at the defect. Its periodic images are removed by this study's own solution of Komsa and Pasquarello's model, with a Gaussian charge and a fitted dipole between layers of calculated permittivity, lined up at the far atoms. As a check, HSE06 relaxed each state again in a cell of twice the area, without that search. A layer's band edges are calculated apart, in the same functional on a k-mesh, and lined up by the potential at its inner atoms. They are the bulk material's, and lack a thin layer's confinement, though a monolayer's are those of the lone sheet. A crystal's have r²SCAN's shift from spin–orbit coupling, which nothing else has, and a glass's lie in the tails of its bands. No energy has vibrations or temperature.", "known_errors": "Against 10 measured levels of dangling bonds at Si and SiC under SiO₂, HSE06 was 0.58 eV off on average (28% of the gap). That failed our check, as it did no better between like cases than predicting no change. On Si its +1/0 levels were on average 0.31 eV too low (28%), and its 0/−1 levels 0.13 eV too high (12%). On SiC those of a C adatom over a second-layer C, which may not be the measured centre, were 2.01 eV too high (62%). Against 46 measured levels of main-group defects in bulk crystals, placed in the middle of such stacks' channels, HSE06 gave a value for 43, and was 0.13 eV off on average (7% of the gap). That missed our marks, but beat predicting no change between like cases. Against 24 measured levels of transition metals placed likewise, HSE06 was 0.18 eV off on average (13% of the gap). That passed our check. Against 9 measured levels in insulators, which are less surely assigned, HSE06 gave a value for 7, and was 0.54 eV off on average (8% of the insulator's calculated gap), mostly too low. That missed our marks, but beat predicting no change between like cases. Against 36 measured valence offsets at insulators, HSE06 was 0.73 eV off on average (36% of their size), mostly too low. That missed our marks, but beat predicting no change between like cases. HSE06's isotropic hyperfine couplings were a median of 22% from 9 measured ones. That missed our marks, but beat predicting no change between like cases. This stack's HSE06 barrier for holes from MoS₂ into amorphous Al₂O₃, as a mean over its interfaces, is 2.48 eV (75%) under one laboratory's measurement, which was probably on sapphire. A 4×4 k-mesh moved r²SCAN's formation energies of seven defects by up to 0.03 eV (about 1%) in a stack on Si that is 12 Å wide, and a Si vacancy's by 0.18 eV (about 5%) in one of 11 Å. The search for forms had one round unless the method says two, and it can miss a lower one, above all in a glass. After one round, a harder search put some charge over 0.1 eV lower in r²SCAN in 18 of 70 random defects, by 0.55 eV on average (19% of those formation energies) and up to 1.3. After two, a third round did so in 8 of 50 others, by 0.47 eV on average (23% of those formation energies) and up to 1.0. A state with fewer than two unpaired electrons had our DFT code's light search for lower electronic states, and its standard one lowered none of 180 such states. In 139 defects, VASP's r²SCAN levels on the same structures differed by 0.02 eV on average (0.8% of the first layer's HSE06 gap).", "notes": ["In HSE06's charge +2 the stack has rebonded well beyond the defect, and an atom over 5 Å away has moved by over 1 Å. Its energy and levels include that rearrangement.", "In HSE06's charge +2 the whole sheet has slid along the film, as only so small a cell allows. That is in its energy.", "In HSE06's charge +2 the atoms that have moved or rebonded reach nearly or right across the cell, so that form may need its own periodic images. ", "In a cell of twice the area, charge +1 didn't stay at the defect or gave no result, so it may be bound only by the small cell.", "No vacancy was annealed. An ionic glass can close up around an ionised one, so charge +2 may reach lower forms, which would raise its levels. In two bulk cells of amorphous IGZO, anneals gained 0.5 to 0.9 eV, though much of that may have been the glass's own ageing.", "The defect may have further levels in its own layer's wider gap, since a charge whose orbital lies in the bands of monolayer MoS₂ can't be kept on it here.", "At a level outside the gap of monolayer MoS₂, one of the two charges would in time give its carrier to those bands. It stays at the defect here, since this thin cell's gap is wider or its own atoms hold it."], "conventions": "Edges, levels and orbitals count from each functional's own valence edge of monolayer MoS₂, where that layer comes nearest to the defect. A formation energy has the Fermi level there, and exchanges atoms with O₂ molecules. Atoms keep their numbers in the clean stack. The near atoms' places count from the defect's centre, with z across the layers. Each is at its periodic image nearest that, so a bond may cross the cell's edge. An IAO charge is an atom's charge in our DFT code's intrinsic atomic orbitals. A distortion leaves out any shift of the whole sheet against the film.", "the_site_in_the_clean_stack_in_HSE06": {"atoms": [{"atom": "O134", "bonds_angstrom": ["Al 1.777", "Al 1.788", "Al 1.986"], "bond_angles_degrees": [90.8, 118.6, 127.5], "iao_charge": -0.93}], "distances_between_its_neighbours_angstrom": [2.68, 3.2, 3.25]}, "band_edges_eV": {"HSE06": {"monolayer MoS₂": {"valence": 0.0, "conduction": 2.12}, "amorphous Al₂O₃": {"valence": -0.61, "conduction": 4.83}}, "HISS": {"monolayer MoS₂": {"valence": 0.0, "conduction": 2.14}, "amorphous Al₂O₃": {"valence": -1.13, "conduction": 5.38}}, "TASK": {"monolayer MoS₂": {"valence": 0.0, "conduction": 1.76}, "amorphous Al₂O₃": {"valence": -0.1, "conduction": 6.02}}, "r²SCAN": {"monolayer MoS₂": {"valence": 0.0, "conduction": 1.73}, "amorphous Al₂O₃": {"valence": -0.09, "conduction": 4.21}}}, "lowest held charges as the Fermi level rises through the gap of monolayer MoS₂": {"HSE06": ["+2"], "HISS": ["+2"], "TASK": ["+2"], "r²SCAN": ["+2"]}, "charge_transition_levels": [{"charges": "+2/+1", "eV": {"HSE06": 3.48, "HISS": 3.76, "TASK": 4.24, "r²SCAN": 3.16}, "against monolayer MoS₂": {"over the conduction edge": ["HSE06", "HISS", "TASK", "r²SCAN"]}, "in_HSE06": {"both_charges_can_be_the_lowest": false, "note": "The two charges differ in their bonds, so the distortion and any relaxation energy include that rebonding, which may have a barrier.", "from the edges of monolayer MoS₂, eV": {"over_valence": 3.48, "under_conduction": -1.36}, "from the edges of amorphous Al₂O₃, eV": {"over_valence": 4.09, "under_conduction": 1.35}, "at the fixed atoms of charge +1": {"vertical_level_eV": 1.24, "relaxation_energy_eV": 2.25}}}, {"charges": "+2/0", "eV": {"HSE06": 2.86, "HISS": 3.12, "TASK": 3.15, "r²SCAN": 2.55}, "against monolayer MoS₂": {"over the conduction edge": ["HSE06", "HISS", "TASK", "r²SCAN"]}, "in_HSE06": {"both_charges_can_be_the_lowest": true, "note": "The two charges differ in their bonds, so the distortion and any relaxation energy include that rebonding, which may have a barrier.", "from the edges of monolayer MoS₂, eV": {"over_valence": 2.86, "under_conduction": -0.74}, "from the edges of amorphous Al₂O₃, eV": {"over_valence": 3.47, "under_conduction": 1.97}}}, {"charges": "+1/0", "eV": {"HSE06": 2.23, "HISS": 2.48, "TASK": 2.06, "r²SCAN": 1.94}, "against monolayer MoS₂": {"over the conduction edge": ["HSE06", "HISS", "TASK", "r²SCAN"]}, "in_HSE06": {"both_charges_can_be_the_lowest": false, "note": "The two charges differ in their bonds, so the distortion and any relaxation energy include that rebonding, which may have a barrier.", "from the edges of monolayer MoS₂, eV": {"over_valence": 2.23, "under_conduction": -0.11}, "from the edges of amorphous Al₂O₃, eV": {"over_valence": 2.84, "under_conduction": 2.6}, "at the fixed atoms of charge 0": {"vertical_level_eV": 0.72, "relaxation_energy_eV": 1.51}}}], "U = E(q+1) + E(q−1) − 2E(q), in eV, by q": {"+1": {"HSE06": -1.25, "HISS": -1.28, "TASK": -2.18, "r²SCAN": -1.23}}, "charge_states": [{"charge": "+2", "formation_energy_eV": {"HSE06": 0.56, "HISS": 0.29, "r²SCAN": 1.33}, "in_HSE06": {"net_spin_moment_mu_B": 0, "atoms": [{"atom": "Al82", "bonds_angstrom": {"O136": 1.697, "O154": 1.739, "O137": 1.815, "O124": 1.823}, "bond_angles_degrees": [93.6, 97.8, 98.9, 111.6, 118.7, 125.4], "iao_charge": 1.35, "iao_charge_in_the_clean_stack": 1.33}, {"atom": "Al90", "bonds_angstrom": {"O152": 1.706, "O115": 1.745, "O146": 1.827, "O144": 1.96}, "bond_angles_degrees": [92.1, 99.8, 103.9, 112.3, 118.1, 126.2], "iao_charge": 1.38, "iao_charge_in_the_clean_stack": 1.35}, {"atom": "Al88", "bonds_angstrom": {"O140": 1.756, "O127": 1.781, "O167": 1.822, "O124": 1.823}, "bond_angles_degrees": [85.1, 96.6, 103.4, 104.5, 123.6, 147.0], "iao_charge": 1.39, "iao_charge_in_the_clean_stack": 1.33}, {"atom": "Al50", "bonds_angstrom": {"O172": 1.75, "O186": 1.755, "O196": 1.806, "O155": 1.819}, "bond_angles_degrees": [87.7, 100.3, 102.9, 105.6, 116.5, 133.3], "iao_charge": 1.35, "iao_charge_in_the_clean_stack": 1.32}, {"atom": "O120", "bonds_angstrom": {"Al73": 1.744, "Al83": 1.756, "Al80": 2.284}, "bond_angles_degrees": [106.8, 113.0, 125.3], "iao_charge": -0.88, "iao_charge_in_the_clean_stack": -0.86}, {"atom": "Al73", "bonds_angstrom": {"O139": 1.74, "O120": 1.744, "O111": 1.794, "O177": 1.798}, "bond_angles_degrees": [92.3, 99.3, 102.5, 107.8, 119.0, 132.8], "iao_charge": 1.32, "iao_charge_in_the_clean_stack": 1.29}, {"atom": "O144", "bonds_angstrom": {"Al70": 1.831, "Al83": 1.845, "Al90": 1.96}, "bond_angles_degrees": [104.6, 118.5, 136.7], "iao_charge": -0.88, "iao_charge_in_the_clean_stack": -0.91}, {"atom": "O190", "bonds_angstrom": {"Al103": 1.781, "Al97": 1.807, "Al80": 1.914}, "bond_angles_degrees": [93.1, 120.6, 143.6], "iao_charge": -0.9, "iao_charge_in_the_clean_stack": -0.88}], "distances_across_the_defect_angstrom": {"Al82–Al88": 3.23, "Al90–Al88": 4.6, "Al82–Al90": 4.98}, "new_bonds_angstrom": {"Al49–O129": 2.12, "Al58–O141": 2.05, "Al82–O137": 1.81, "Al90–O144": 1.96, "Al99–O135": 1.95}, "broken_bonds_angstrom": {"Al50–O120": 2.59, "Al73–O144": 3.42, "Al73–O190": 2.57, "Al108–O135": 2.5}, "largest_move_of_a_host_atom_angstrom": {"within 5 Å": 1.69, "beyond": 1.7}, "included_correction_for_periodic_images_eV": 0.39, "near_atoms_angstrom": {"O124": [1.8, -1.04, 0.37], "Al88": [1.87, 0.74, 0.78], "Al82": [0.38, -2.13, 0.73], "O140": [0.95, 0.85, 2.27], "O154": [-0.39, -1.69, 2.22], "O127": [1.58, 2.41, 0.23], "O115": [-1.88, 0.86, 2.25], "Al60": [-0.46, -0.08, 3.04], "O136": [-0.5, -3.01, -0.42], "S43": [-0.66, -0.11, -3.05], "O152": [-1.42, 2.79, 0.18], "Al90": [-2.59, 1.86, 1.01], "Al63": [0.13, 3.4, 0.6], "H205": [-3.41, 0.44, -0.88], "O146": [-3.51, 0.59, 0.07], "O167": [3.64, 1.16, 0.64], "S13": [2.52, -0.11, -3.05], "O137": [1.28, -3.52, 1.47], "S4": [0.94, -2.85, -3.07], "O144": [-4.23, 2.54, 1.84], "Al83": [-3.65, 3.54, 3.28], "Al70": [-6.03, 2.35, 1.58], "Al103": [3.88, 4.82, 3.23], "O177": [5.82, 2.23, 3.17], "O111": [4.61, 3.94, 4.68], "O120": [-4.97, 4.48, 3.96], "O196": [-3.19, -4.69, 5.5], "Al80": [-5.72, -4.51, 3.15], "Al97": [5.99, 5.22, 0.97], "O190": [5.5, 5.34, 2.7], "Al73": [6.31, 3.52, 4.32], "O139": [-5.76, 2.6, 5.67], "O155": [-5.98, -4.23, 4.95], "Al50": [-4.85, -5.07, 6.1], "O186": [-5.09, -3.72, 7.21], "O172": [-5.0, 4.53, 7.14]}}, "higher_forms_without_the_electronic_search": {"r²SCAN": [{"eV_higher": 0.03, "net_spin_moment_mu_B": 0, "new_bonds_angstrom": {"Al49–O129": 2.13, "Al58–O141": 2.03, "Al82–O137": 1.82, "Al90–O144": 1.95, "Al99–O135": 1.97}, "broken_bonds_angstrom": {"Al50–O120": 2.58, "Al73–O144": 3.43, "Al73–O190": 2.64, "Al108–O135": 2.5}}]}}, {"charge": "+1", "formation_energy_eV": {"HSE06": 4.05, "HISS": 4.05, "r²SCAN": 4.49}, "in_HSE06": {"net_spin_moment_mu_B": 1, "atoms": [{"atom": "Al82", "bonds_angstrom": {"O136": 1.702, "O154": 1.741, "O124": 1.822, "O137": 1.877}, "bond_angles_degrees": [89.2, 94.7, 96.8, 112.6, 118.2, 127.9], "iao_charge": 1.27, "iao_charge_in_the_clean_stack": 1.33}, {"atom": "Al90", "bonds_angstrom": {"O152": 1.698, "O115": 1.729, "O146": 1.851}, "bond_angles_degrees": [99.5, 116.5, 120.0], "iao_charge": 1.08, "iao_charge_in_the_clean_stack": 1.35}, {"atom": "Al88", "bonds_angstrom": {"O140": 1.761, "O127": 1.79, "O124": 1.826, "O167": 1.839}, "bond_angles_degrees": [83.0, 98.0, 103.2, 104.2, 117.2, 150.6], "iao_charge": 1.31, "iao_charge_in_the_clean_stack": 1.33}, {"atom": "Al108", "bonds_angstrom": {"O178": 1.729, "O183": 1.762, "O184": 1.803, "O137": 1.907, "O116": 1.912}, "iao_charge": 1.3, "iao_charge_in_the_clean_stack": 1.26}, {"atom": "O135", "bonds_angstrom": {"Al87": 1.804, "Al61": 1.808, "Al99": 1.964}, "bond_angles_degrees": [98.3, 104.3, 141.6], "iao_charge": -0.9, "iao_charge_in_the_clean_stack": -0.92}], "distances_across_the_defect_angstrom": {"Al82–Al88": 3.17, "Al90–Al88": 3.6, "Al82–Al90": 3.82}, "new_bonds_angstrom": {"Al82–O137": 1.88, "Al99–O135": 1.96}, "broken_bonds_angstrom": {"Al108–O135": 2.5}, "largest_move_of_a_host_atom_angstrom": {"within 5 Å": 0.65, "beyond": 0.59}, "hirshfeld_spins": {"Al90": 0.38, "Al82": 0.1, "Al88": 0.09}, "hyperfine_couplings_MHz": [{"atom": "Al90", "isotope": "Al-27", "isotropic": 436.6, "principal_values": [412.4, 413.3, 484.2]}, {"atom": "O124", "isotope": "O-17", "isotropic": -45.9, "principal_values": [-51.9, -43.1, -42.8]}, {"atom": "O152", "isotope": "O-17", "isotropic": -35.5, "principal_values": [-51.5, -27.7, -27.1]}, {"atom": "O115", "isotope": "O-17", "isotropic": -36.8, "principal_values": [-47.1, -31.9, -31.5]}], "localised_orbitals": [{"eV": 1.75, "spin": "up", "filling": 1.0, "share_on_the_near_atoms": 0.86, "largest_shares": {"Al90": 0.39, "Al82": 0.08, "O152": 0.07, "Al88": 0.06}}], "included_correction_for_periodic_images_eV": 0.13, "near_atoms_angstrom": {"Al90": [-1.49, 0.9, 0.49], "Al88": [2.08, 0.54, 0.73], "Al82": [0.62, -2.28, 0.68], "O124": [2.09, -1.25, 0.35], "O152": [-0.98, 2.43, -0.03], "O140": [1.24, 0.65, 2.27], "O115": [-1.53, 0.53, 2.18], "O127": [1.87, 2.24, 0.2], "O154": [-0.09, -1.94, 2.23], "Al60": [-0.13, -0.33, 3.04], "O146": [-3.21, 0.4, 0.04], "O136": [-0.25, -3.23, -0.42], "Al63": [0.42, 3.21, 0.55], "S43": [-1.55, 0.58, -3.0], "S13": [1.61, 0.59, -3.02], "H205": [-3.45, 0.53, -0.89], "S4": [0.02, -2.12, -3.01], "O167": [3.86, 0.98, 0.7], "O137": [1.54, -3.72, 1.45], "Al99": [0.07, -3.61, 3.07], "O178": [3.75, -2.73, 2.36], "O184": [1.59, -3.28, 4.09], "Al87": [-0.61, 4.61, 3.08], "Al108": [2.73, -4.02, 2.91], "O135": [0.75, -5.35, 3.66], "O183": [3.23, -5.45, 2.01], "Al61": [1.71, -4.98, 5.15], "O116": [3.58, -4.89, 4.39]}}, "higher_forms_without_the_electronic_search": {"r²SCAN": [{"eV_higher": 0.28, "net_spin_moment_mu_B": 1}]}}, {"charge": "0", "formation_energy_eV": {"HSE06": 6.28, "HISS": 6.53, "r²SCAN": 6.43}, "in_HSE06": {"net_spin_moment_mu_B": 0, "atoms": [{"atom": "Al82", "bonds_angstrom": {"O136": 1.725, "O154": 1.827, "O124": 1.9, "Al90": 2.719}, "bond_angles_degrees": [90.0, 97.2, 105.7, 112.2, 112.4, 130.1], "iao_charge": 0.85, "iao_charge_in_the_clean_stack": 1.33}, {"atom": "Al90", "bonds_angstrom": {"O152": 1.726, "O115": 1.766, "O146": 1.926, "Al82": 2.719}, "bond_angles_degrees": [91.7, 96.1, 109.7, 112.5, 112.9, 127.5], "iao_charge": 0.96, "iao_charge_in_the_clean_stack": 1.35}, {"atom": "Al88", "bonds_angstrom": {"O140": 1.762, "O127": 1.785, "O124": 1.791, "O167": 1.835}, "bond_angles_degrees": [83.5, 98.3, 105.1, 105.6, 115.7, 147.5], "iao_charge": 1.32, "iao_charge_in_the_clean_stack": 1.33}], "distances_across_the_defect_angstrom": {"Al82–Al90": 2.72, "Al82–Al88": 2.91, "Al90–Al88": 3.48}, "new_bonds_angstrom": {"Al82–Al90": 2.72}, "largest_move_of_a_host_atom_angstrom": {"within 5 Å": 0.31, "beyond": 0.14}, "localised_orbitals": [{"eV": 1.2, "spin": "both", "filling": 1.0, "share_on_the_near_atoms": 0.92, "largest_shares": {"Al82": 0.32, "Al90": 0.28, "O152": 0.07}}], "included_correction_for_periodic_images_eV": 0.0, "near_atoms_angstrom": {"Al90": [-1.34, 0.7, 0.44], "Al82": [0.17, -1.56, 0.35], "Al88": [2.13, 0.55, 0.75], "O124": [2.03, -1.19, 0.34], "O152": [-0.89, 2.28, -0.08], "O115": [-1.5, 0.58, 2.2], "O140": [1.34, 0.7, 2.32], "O154": [-0.02, -1.77, 2.15], "O127": [1.93, 2.24, 0.2], "Al60": [-0.08, -0.21, 3.06], "O136": [-0.19, -3.11, -0.34], "O146": [-3.17, 0.28, 0.04], "Al63": [0.44, 3.16, 0.54], "S13": [1.33, 0.66, -3.05], "H205": [-3.36, 0.38, -0.9], "S43": [-1.83, 0.66, -3.05], "S4": [-0.26, -2.05, -3.05], "O167": [3.91, 0.96, 0.72]}}, "change of HSE06's formation energy in a cell of twice the area, eV": -0.01}], "to_add_to_HSE06's_formation_energies_eV": {"with O from amorphous Al₂O₃ that is in equilibrium with the element Al": -5.04}, "agreement_of_the_functionals": {"formation_energies_of_one_sign": "3 of 3"}, "run_times": ["r²SCAN relaxation in our DFT code, 19 runs (209 to 210 atoms): 71 to 868 s each on 16 vCPUs (AMD EPYC, AMD EPYC 9755, AMD EPYC 9R45, Intel Xeon, Intel Xeon 6975P-C).", "search of the defect's forms with the learned potential PET-MAD, 2 runs (209 atoms): 164 to 193 s each on 16 vCPUs (Intel Xeon).", "r²SCAN single point with a search for lower states in our DFT code, 4 runs (209 to 210 atoms): 210 to 346 s each on 16 vCPUs (AMD EPYC, Intel Xeon, Intel Xeon 6975P-C).", "r²SCAN rough single points on the proposed forms in our DFT code, 3 runs (209 atoms): 66 to 149 s each on 16 vCPUs (AMD EPYC, Intel Xeon).", "relaxations with a learned potential, and not DFT, 6 runs (209 atoms): 8 to 16 s each on one shared H100.", "HSE06 relaxation in our DFT code, 4 runs (209 to 210 atoms): 489 to 911 s each on 16 vCPUs (AMD EPYC, Intel Xeon).", "HSE06 single point with a search for lower states in our DFT code (210 atoms): 40 s on one H200.", "HSE06 single point with a search for lower states in our DFT code, 5 runs (209 atoms): 1,155 to 3,158 s each on 16 vCPUs (AMD EPYC, Intel Xeon).", "HISS single point with a search for lower states in our DFT code, 3 runs (209 atoms): 1,714 to 2,744 s each on 16 vCPUs (AMD EPYC, Intel Xeon).", "HISS single point with a search for lower states in our DFT code (210 atoms): 93 s on one H200.", "TASK single point with a search for lower states in our DFT code, 4 runs (209 to 210 atoms): 248 to 455 s each on 16 vCPUs (AMD EPYC).", "HSE06 relaxation in our DFT code (420 atoms): 94 s on one H200.", "HSE06 relaxation in our DFT code, 4 runs (419 atoms): 946 to 4,867 s each on 32 vCPUs (AMD EPYC, Intel Xeon)."]}